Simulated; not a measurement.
{"formula": "CaYZn2", "space_group": "P4/mmm", "property": "optical response and colour of a metal", "method": {"name": "r²SCAN", "program": "dft", "known_error": "In our tests on 21 metals, its reflectance near 633 nm missed the measured one by 4 percentage points in the median, but by 19 to 28 in copper, TiN and AuAl₂, and in an earlier test by 38 in VN."}, "notes": ["The spectrum is that of independent particles, without local fields or spin–orbit coupling. The free electrons' damping isn't calculated, but taken as 0.1 eV. The transitions between bands are smeared by 0.1 eV, and their lifetimes, which would smooth peaks and dips, are left out.", "A reflectance is a flat surface's at normal incidence, and the colour is that of its mirror reflection in daylight. They and ε are means over polarisations. The film is free-standing and has that mean ε, and the sunlight is AM1.5G. The sphere is far smaller than the wavelength, and a value for a range is a mean over photon energy. The dip is the lowest clear local minimum from 390 to 750 nm, and its place is only rough.", "The lowest plasmon is taken as the first energy at which ε₁ rises through zero with an ε₂ under 2, or under 5 if that zero is sharp. The strongest peak of energy loss can lie far higher. Over 8 eV ε₁ often grazes zero, so the plasmon can be many eV wide, and another zero could have counted. Its energy hasn't been tested against measurement."], "structure": {"cell": {"a": 5.106, "c": 3.565}, "sites": [["Ca", "1a", 0, 0, 0], ["Y", "1c", 0.5, 0.5, 0], ["Zn", "2e", 0, 0.5, 0.5]], "relaxed_in": "r²SCAN", "starting_structure": "a calculated one from the Alexandria database"}, "values": {"unscreened_plasma_energy_of_free_electrons_eV": 4.17, "least_unscreened_plasma_energy_over_polarisations_eV": 3.57, "polarisation_of_plasmon_and_onset": "along c", "lowest_plasmon_eV": 12.33, "interband_onset_eV": null, "reflectance_percent": {"450 nm": 48, "550 nm": 48, "633 nm": 45, "650 nm": 45}, "permittivity_at_633_nm": {"ε1": 0.58, "ε2": 12}, "dip_in_reflectance": {"wavelength_nm": 650, "reflectance_percent": 45}, "interband_ε2": {"0.5 eV": 84, "0.75 eV": 39, "1 eV": 19, "1.25 eV": 12, "1.5 eV": 10, "2 eV": 13, "3 eV": 13, "5 eV": 4.3}, "colour_CIELAB": {"L*": 74, "a*": 0, "b*": -1, "C*": 1}, "sunlight_absorbed_by_an_opaque_piece_percent": 41, "daylight_through_a_10_nm_film_percent": 33, "width_of_hyperbolic_range_eV": 0.0, "absorption_of_a_small_sphere_in_water_um2_per_um3": {"400 to 700 nm": 20, "700 to 1350 nm": 9.3}, "mean_interband_ε2_from_800_to_2500_nm": 29}, "ground_state": {"method": "r²SCAN", "program": "dft", "energy_above_hull_meV_per_atom": 15, "magnetic_order": "none"}, "notes_on_the_results": {"notes": ["The free electrons' plasma energy is 4.17 eV (3.6 across c and 5.2 along c). The plasmon is given for light polarised along c, where the crystal conducts best. That polarisation's ε₁ first rises through zero at 2.30 eV, but with an ε₂ of 12 that is too damped to count as a plasmon. The lowest zero that is sharp, or has little loss, is the plasmon at 12.33 eV.", "Up to 8 eV, the mean ε₂ of the transitions between bands has a local peak of 14 at 2.1 eV. For light polarised along c, the ε₂ of the transitions between bands is already over 1 at 0.3 eV, the lowest energy that is looked at, so no onset is given. A clear window, in which it stays under 1 just above the plasmon, is looked for only where the plasmon lies under 5 eV.", "At 633 nm, by axis, ε is 1.6 + 13i across c and −1.5 + 12i along c. Depending on the polarisation, it reflects 44% across c and 47% along c, a contrast of 3 points.", "The absorption of a small sphere of it in water has no strong, clear peak between 0.5 and 5 eV, but rises to 122 μm² per μm³ by 5 eV. The sphere's plasmon needs ε₁ near −3.5 and a small ε₂.", "From 2.30 eV to 2.69 eV, ε₁ is negative for one polarisation and positive for another, and that is the widest of several such stretches. But to count as hyperbolic it has to be larger in size than ε₂ in both, and no such range is 0.05 eV wide. Within that stretch it comes nearest at 2.44 eV, where ε is −0.81 + 12i across c and 0.46 + 12i along c."]}, "run_times": {"this_property": ["r²SCAN single point with independent-particle optics (4 atoms, 648 k-points, 324-point k-mesh for the optics, 61 bands, k·p interpolation between the k-points): 28 s on 4 vCPUs (AMD EPYC)."]}}